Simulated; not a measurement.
{"formula": "Ag2Mn3V3O12", "space_group": "C2/c", "property": "magnetic ground state among collinear orders", "method": {"name": "r²SCAN+U (U = 1.7 eV on Mn and 1 eV on V)", "program": "dft", "known_error": "On oxides and halides with a U in our tests, it told rightly whether a magnet has a net moment or is an antiferromagnet in 158 of 184, missed measured ordered moments by 0.3 μB on average, and gave an order to 10 of 11 that really have none. Its competing phases and elements may have used one too. Put on one zero, their energies agreed within 0.13 meV per atom in nine of ten, but about one magnetic run in fifty ended in another state."}, "notes": ["The moments are spins alone, and a site's is that within a sphere whose radius is about 0.4 of its atom's shortest bond.", "A label such as Mn1 counts that element's sites, in the structure's order.", "In our tests on oxides of divalent Mn or Ni, the gap in r²SCAN with a U was mostly too narrow, by up to 1.8 eV."], "caution": "Some of these results are doubtful; see the notes after them.", "structure": {"cell": {"a": 11.863, "b": 13.162, "c": 6.831, "beta": 111.93}, "sites": [["Ag", "4a", 0, 0, 0], ["Ag", "4e", 0, 0.4967, 0.25], ["Mn", "4e", 0, 0.7703, 0.25], ["Mn", "8f", 0.209, 0.3394, 0.6197], ["V", "4e", 0, 0.2066, 0.25], ["V", "8f", 0.2279, 0.3883, 0.1209], ["O", "8f", 0.0411, 0.2781, 0.4817], ["O", "8f", 0.1146, 0.1271, 0.2525], ["O", "8f", 0.1216, 0.099, 0.8233], ["O", "8f", 0.1575, 0.4951, 0.6019], ["O", "8f", 0.1613, 0.3262, 0.8806], ["O", "8f", 0.2154, 0.3183, 0.3272]], "relaxed_in": "r²SCAN+U (U = 1.7 eV on Mn and 1 eV on V)", "starting_structure": "a calculated one from the Materials Project"}, "values": {"magnetic_order": "ferromagnetic", "kind_of_order_is_decided_in_this_method": true, "net_moment_μB_per_formula_unit": 14.0, "magnetisation_T": 0.66, "site_moments_μB": {"Mn1": [4.22, 4.19], "Mn2": [4.01, 3.49], "V1": 0.19, "V2": 0.14, "O1": -0.03, "O2": -0.03}, "list_of_orders": [{"order": "parallel spins", "energy_meV_per_magnetic_atom": 0}, {"order": "spins opposed in none of the Mn2–Mn2 pairs at 3.20 Å, none of the Mn1–Mn2 pairs at 3.27 Å, none at 4.47 Å and all of the Mn2–Mn2 pairs at 5.45 Å", "energy_meV_per_magnetic_atom": 1.9}, {"order": "spins opposed in none of the Mn2–Mn2 pairs at 3.20 Å, half of the Mn1–Mn2 pairs at 3.27 Å, half at 4.47 Å and none of the Mn2–Mn2 pairs at 5.45 Å", "energy_meV_per_magnetic_atom": 4.0}, {"order": "spins opposed in all of the Mn2–Mn2 pairs at 3.20 Å, none of the Mn1–Mn2 pairs at 3.27 Å, all at 4.47 Å and none of the Mn2–Mn2 pairs at 5.45 Å", "energy_meV_per_magnetic_atom": 53}]}, "ground_state": {"method": "r²SCAN+U", "program": "dft", "energy_above_hull_meV_per_atom": 2}, "notes_on_the_results": {"notes": ["By their coarse meshes of k-points, the list's energies can be several meV off.", "This is the lowest state found from 22 collinear starts. The list's distances and energies, per Mn, are from rougher runs with fewer k-points, on the structure to which parallel spins first relaxed. With the two compared states relaxed and with the full k-points, the best other state lies 3.4 meV per Mn higher. The list leaves out further states, from +5.7 up. In the list, the state at +53 is a metal.", "Parallel spins gain 5.8 meV per Mn by a distortion that changes the crystal's symmetry, to which an opposed order led, and the comparison allows for that.", "A distortion to a lower symmetry shifts atoms by up to 0.08 Å, which is averaged out in the structure that is given. Before that averaging, half of Mn2 has 6 O at 2.05 to 2.27 Å and half has 6 O at 1.94 to 2.20 Å; half of Mn1 has 6 O (4 at 2.17 and 2 at 2.22 Å) and half has 6 O (4 at 2.16 and 2 at 2.19 Å).", "The electrons with a U may settle in several states, and this is the lowest that a search found in this cell."]}}